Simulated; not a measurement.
{"formula": "GeO2", "space_group": "P4_2/mnm", "property": "a dopant's or impurity's charge states, levels and formation energy", "of": {"defect": "Pt on Ge's site"}, "series": ["Guests on Ge's site in GeO2 (P4_2/mnm)", "Pt on Ge's site in different crystals"], "results": {"r²SCAN": {"method": {"name": "r²SCAN supercell at one k-point, searched from several starting structures in PBEsol, corrected for its size, and set against HSE06's band edges", "program": "VASP 6.6.1 for the supercells and the alignment of the band edges, and our DFT code for the host's permittivities, gap in HSE06 and competing phases, with our own scripts for the search, the relaxations and the size correction", "known_error": "As it's run here, against 33 measured levels of 4d and 5d metals on a site (21 in Si or Ge), this method was 0.18 eV off on average, or 14% of the gap (35% at worst), and mostly too high, where guessing mid-gap is 26% off. Any that it didn't find in the gap (5) count as at its edge. That passed our mark. The tests of the method as it's run here weren't blind: the calculation, and our rules for which values count, were refined after results on those cases had been seen, though nothing was fitted to them. Formation energies were checked only for 8 interstitial 3d metals in Si, and were 0.43 eV (16%) from measured ones on average, and mostly too low.", "formation_energies": "They are VASP's, all lowered by 0.22 eV, which is our DFT code's difference from it on single points at a charge of 0, each with its own elements. That is because VASP's PAW files here are lighter."}, "values": {"host_band_gap_in_HSE06_eV": 3.76, "stable_charges": [2, 1, 0], "transition_levels": [{"charges": "+2/+1", "above_valence_band_eV": 0.28, "below_conduction_band_eV": 3.47}, {"charges": "+1/0", "above_valence_band_eV": 0.98, "below_conduction_band_eV": 2.78}], "formation_energy_with_fermi_level_at_valence_band_top_eV": {"+2": -0.71, "+1": -0.42, "0": 0.55}, "formation_energy_with_fermi_level_in_mid_gap_eV": 0.55, "growth_for_these_energies": {"favours_the_defect": "most", "chemical_potentials_from_elements_at_0_K_eV": {"Pt": 0.0, "Ge": -3.25}, "in_equilibrium_with": ["O₂ gas at 1000 K and 1 bar", "elemental Pt"]}, "unpaired_electrons": {"+2": 0, "+1": 1, "0": 0}, "capture_of_a_carrier": {"charge_before": 1, "captures": "electron", "zero_phonon_line_eV": 2.78, "relaxation_energy_eV": 0.59, "mean_phonon_energy_meV": 89, "huang_rhys_factor": 6.6, "classical_barrier_to_nonradiative_capture_eV": 2.05, "emission_peak_if_radiative_eV": 2.19, "emission_width_at_300_K_eV": 0.55}}, "bader_charges": {"method": "Bader's partition of r²SCAN's density in our DFT code, on VASP's structures and spins, in units of e. They are usually much smaller than formal charges.", "by_the_cell's_charge": {"+2": {"guest": 1.93, "atom_that_it_replaces": 2.61, "nearest_neighbours": [{"element": "O", "count": 6, "mean_charge": -1.09, "in_the_perfect_crystal": -1.3}]}, "+1": {"guest": 1.93, "atom_that_it_replaces": 2.61, "nearest_neighbours": [{"element": "O", "count": 6, "mean_charge": -1.11, "in_the_perfect_crystal": -1.3}]}, "0": {"guest": 1.76, "atom_that_it_replaces": 2.61, "nearest_neighbours": [{"element": "O", "count": 6, "mean_charge": -1.17, "in_the_perfect_crystal": -1.3}]}}}, "second_code": {"method": "Our DFT code repeated the stable states in r²SCAN as single points on VASP's structures and spins, with its own PAW files and its own energies of the elements. It then searched each for a lower electronic state, with the spin free and the atoms held. The structures, the band edges, any change in a larger supercell and any hydrogen-like estimate are taken from the first calculation, so those aren't checked.", "levels_above_valence_band": {"(+2/+1)": {"VASP_eV": 0.28, "dft_eV": 0.27, "difference_as_percent_of_the_gap": -0.3}, "(+1/0)": {"VASP_eV": 0.98, "dft_eV": 0.98, "difference_as_percent_of_the_gap": 0.1}}, "formation_energy_from_the_elements_in_mid_gap": {"VASP_eV": 4.03, "dft_eV": 3.81, "difference_as_percent": -5.5}, "search_by_charge": {"+2": "It found a state 0.16 eV below its first run, with a net moment of 2.0 μB.", "+1": "It found no state more than 0.05 eV lower.", "0": "It found no state more than 0.05 eV lower."}}, "g0w0": {"method": "Our DFT code ran G₀W₀ from r²SCAN, without spin–orbit coupling, on the host's own cell, with a k-mesh of 5×3×3, and on the defect's closed shells, with the supercell's 96 sites and one k-point. A closed shell's quasiparticle gives the level with the atoms held, and our own code corrects that for the cell's size, taking its charge as a point. VASP's energy of the relaxation that follows is added where an electron leaves, and subtracted where one arrives. A level that takes several electrons at once is the mean of its steps. These levels weren't converged in the cell's size or checked against measurements, and a d or f level can depend strongly on the functional from which G₀W₀ starts.", "host's_gap_eV": 4.47, "levels": {"(+1/0)": {"r²SCAN's_level_as_percent_of_HSE06's_gap": 26, "G₀W₀'s_level_above_its_valence_band_eV": 0.74, "as_percent_of_its_gap": 17, "steps": [{"from_charge": 0, "to_charge": 1, "G₀W₀'s_level_with_the_atoms_held_eV": 0.26, "r²SCAN's_relaxation_energy_eV": 0.48}]}}}}, "HSE06": {"method": {"name": "HSE06 supercell at one k-point, with the atoms relaxed from where r²SCAN left them after a search in PBEsol, and corrected for its size", "program": "Our DFT code, after the semilocal runs in VASP 6.6.1, with our own scripts for the search, the relaxations and the size correction", "known_error": "As it's run here, against 33 measured levels of 4d and 5d metals on a site (21 in Si or Ge), this method was 0.12 eV off on average, or 10% of the gap (32% at worst), and mostly too high, where guessing mid-gap is 26% off. Any that it didn't find in the gap (6) count as at its edge. That passed our mark. The tests of the method as it's run here weren't blind: the calculation, and our rules for which values count, were refined after results on those cases had been seen, though nothing was fitted to them."}, "values": {"host_band_gap_eV": 3.78, "stable_charges": [1, 0], "transition_levels": [{"charges": "+1/0", "above_valence_band_eV": 0.5, "below_conduction_band_eV": 3.28}], "capture_of_a_carrier": {"charge_before": 1, "captures": "electron", "zero_phonon_line_eV": 3.28, "relaxation_energy_eV": 0.72, "mean_phonon_energy_meV": 92, "huang_rhys_factor": 7.9, "classical_barrier_to_nonradiative_capture_eV": 2.27, "emission_peak_if_radiative_eV": 2.56, "emission_width_at_300_K_eV": 0.62}}}, "DD-RSH-CAM": {"method": {"name": "DD-RSH-CAM supercell at one k-point, with the atoms relaxed from where r²SCAN left them after a search in PBEsol, and corrected for its size", "program": "Our DFT code, after the semilocal runs in VASP 6.6.1, with our own scripts for the search, the relaxations and the size correction", "known_error": "As it's run here, against 31 measured levels of 4d and 5d metals on a site (21 in Si or Ge), this method was 0.17 eV off on average, or 13% of the gap (32% at worst), and mostly too high, where guessing mid-gap is 25% off. Any that it didn't find in the gap (6) count as at its edge. That passed our mark. It gave no value for 2 more. The tests of the method as it's run here weren't blind: the calculation, and our rules for which values count, were refined after results on those cases had been seen, though nothing was fitted to them."}, "values": {"host_band_gap_eV": 5.19, "stable_charges": [2, 1, 0], "transition_levels": [{"charges": "+2/+1", "above_valence_band_eV": 0.82, "below_conduction_band_eV": 4.37}, {"charges": "+1/0", "above_valence_band_eV": 1.06, "below_conduction_band_eV": 4.13}], "capture_of_a_carrier": {"charge_before": 1, "captures": "electron", "zero_phonon_line_eV": 4.13, "relaxation_energy_eV": 0.83, "mean_phonon_energy_meV": 93, "huang_rhys_factor": 8.9, "classical_barrier_to_nonradiative_capture_eV": 3.29, "emission_peak_if_radiative_eV": 3.3, "emission_width_at_300_K_eV": 0.67}}}}, "agreement": "The functionals r²SCAN, HSE06 and DD-RSH-CAM agree that this defect can turn positive (a donor level), but not on its charges: in r²SCAN and DD-RSH-CAM it is stable at a charge of +2, +1 and 0; in HSE06 at +1 and 0. A level counts here however deep it is, and needn't dope the crystal. Of the levels that can be compared, (+1/0) differs most: r²SCAN, HSE06 and DD-RSH-CAM put it 26%, 13% and 20% of the way up their gaps, and differ by 13% of the gap. These results aren't independent: the hybrids start from r²SCAN's structures and spins, or from each other's, and try no other charge, and r²SCAN takes HSE06's band edges. At a charge of +2 their spins differ, with a net moment of 0 μB in r²SCAN, 2 μB in HSE06 and 2 μB in DD-RSH-CAM.", "formation_energy_from_the_elements_in_mid_gap": {"about": "The guest comes from its element at 0 K, and any atom that it replaces returns to its own, so no compound limits their chemical potentials. The Fermi level is in the middle of HSE06's gap, and each method has its own lowest charge there. The elements have r²SCAN's structures and magnetic orders in each method, but for weak moments and moves worth under 0.05 eV, and any change that r²SCAN found in a larger supercell is added in each. Unless it's noted otherwise, the r²SCAN and rev-vdW-DF2 values are VASP's, shifted by our DFT code's difference from it on single points in r²SCAN. The HSE06 value comes from the same code and supercells as its levels, with no dispersion forces. The rev-vdW-DF2 value comes from single points in VASP on r²SCAN's structures and spins, at each charge within 0.5 eV of the lowest in r²SCAN. HSE06's and rev-vdW-DF2's formation energies haven't been checked against measurements. HSE06's value rests on elemental Pt, and a hybrid is poorly suited to a metal with partly filled d bands. The shift of VASP's values is 0.22 eV downwards.", "r²SCAN": {"program": "VASP, shifted towards our DFT code", "charge": 0, "energy_eV": 3.81}, "HSE06": {"program": "our DFT code", "charge": 0, "energy_eV": 3.65, "by_charge_with_fermi_level_at_valence_band_top_eV": {"+1": 3.16, "0": 3.65}}, "rev-vdW-DF2": {"program": "VASP, shifted towards our DFT code", "charge": 0, "energy_eV": 3.84}, "agreement": {"on_the_sign": "they agree", "spread_eV": 0.19, "spread_as_percent_of_the_mean_size": 5}}, "explaining_quantities": {"about": "These are for the first supercell, and the charges that came out stable, except those whose energy is only an estimate. Each functional relaxes from the last one's structure, and stops once it's predicted to gain under 8 meV more (16 in r²SCAN, after its first step), so distances may be a few hundredths of an Å off its own minimum, or still the last one's. One k-point can split bonds that should be equal, by as much as 6% for a soft centre in a narrow gap, and so a splitting of that size doesn't show a real distortion. A guest's move off its site may be false too. Orbitals are Kohn–Sham ones at the supercell's one k-point, which misses the band edges, and count from that functional's own valence-band top with no correction for the cell's charge, so they aren't transition levels. The nearest atoms needn't all be bonded.", "host_band_edges_on_r²SCAN's_structure_with_the_mean_potentials_aligned": {"r²SCAN": {"valence_band_top_eV": 0.0, "conduction_band_bottom_eV": 2.48}, "HSE06": {"valence_band_top_eV": -0.94, "conduction_band_bottom_eV": 2.82}}, "host_static_permittivity_in_r²SCAN_principal_values": [10.5, 14.3, 14.3], "r²SCAN": {"moments_and_shares": "within VASP's atomic spheres", "nearest_atoms_of_the_replaced_atom_Å": {"O": [1.88, 1.88, 1.88, 1.88, 1.9, 1.9]}, "by_charge": {"+2": {"nearest_atoms_Å": {"O": [1.93, 1.94, 1.96, 1.96, 1.96, 1.96]}, "guest_off_its_site_Å": 0.0, "largest_move_of_a_host_atom_Å": 0.09, "the_cell's_moment_μB": 0, "highest_filled_orbital": {"eV": -0.25, "percent_on_the_guest": 8}, "lowest_empty_orbital": {"eV": -0.23, "percent_on_the_guest": 27}}, "+1": {"nearest_atoms_Å": {"O": [1.93, 1.93, 1.96, 1.96, 1.96, 1.96]}, "guest_off_its_site_Å": 0.0, "largest_move_of_a_host_atom_Å": 0.09, "the_cell's_moment_μB": 1, "moment_on_the_guest_μB": 0.35, "highest_filled_orbital": {"eV": -0.23, "percent_on_the_guest": 0}, "lowest_empty_orbital": {"eV": 0.05, "percent_on_the_guest": 40}}, "0": {"nearest_atoms_Å": {"O": [1.97, 1.97, 1.98, 1.98, 1.98, 1.98]}, "guest_off_its_site_Å": 0.01, "largest_move_of_a_host_atom_Å": 0.11, "the_cell's_moment_μB": 0, "highest_filled_orbital": {"eV": 0.31, "percent_on_the_guest": 46}, "lowest_empty_orbital": {"eV": 3.37, "percent_on_the_guest": 36}}}}, "HSE06": {"moments_and_shares": "Hirshfeld's and Voronoi's, in our DFT code", "nearest_atoms_of_the_replaced_atom_Å": {"O": [1.88, 1.88, 1.88, 1.88, 1.91, 1.91]}, "by_charge": {"+1": {"nearest_atoms_Å": {"O": [1.91, 1.91, 1.94, 1.94, 1.94, 1.95]}, "guest_off_its_site_Å": 0.01, "largest_move_of_a_host_atom_Å": 0.08, "the_cell's_moment_μB": 1, "moment_on_the_guest_μB": 0.43, "highest_filled_orbital": {"eV": -0.22, "percent_on_the_guest": 0}, "lowest_empty_orbital": {"eV": 1.08, "percent_on_the_guest": 40}}, "0": {"nearest_atoms_Å": {"O": [1.96, 1.96, 1.96, 1.96, 1.97, 1.97]}, "guest_off_its_site_Å": 0.01, "largest_move_of_a_host_atom_Å": 0.1, "the_cell's_moment_μB": 0, "highest_filled_orbital": {"eV": 0.24, "percent_on_the_guest": 36}, "lowest_empty_orbital": {"eV": 4.81, "percent_on_the_guest": 16}}}}, "DD-RSH-CAM": {"moments_and_shares": "Hirshfeld's and Voronoi's, in our DFT code", "nearest_atoms_of_the_replaced_atom_Å": {"O": [1.87, 1.87, 1.87, 1.87, 1.92, 1.92]}, "by_charge": {"+2": {"nearest_atoms_Å": {"O": [1.91, 1.92, 1.94, 1.94, 1.96, 1.96]}, "guest_off_its_site_Å": 0.0, "largest_move_of_a_host_atom_Å": 0.19, "the_cell's_moment_μB": 2, "moment_on_the_guest_μB": 0.27, "highest_filled_orbital": {"eV": -0.22, "percent_on_the_guest": 2}, "lowest_empty_orbital": {"eV": 2.94, "percent_on_the_guest": 12}}, "+1": {"nearest_atoms_Å": {"O": [1.9, 1.9, 1.93, 1.94, 1.94, 1.95]}, "guest_off_its_site_Å": 0.01, "largest_move_of_a_host_atom_Å": 0.08, "the_cell's_moment_μB": 1, "moment_on_the_guest_μB": 0.47, "highest_filled_orbital": {"eV": -0.21, "percent_on_the_guest": 1}, "lowest_empty_orbital": {"eV": 2.41, "percent_on_the_guest": 43}}, "0": {"nearest_atoms_Å": {"O": [1.96, 1.96, 1.96, 1.96, 1.96, 1.96]}, "guest_off_its_site_Å": 0.01, "largest_move_of_a_host_atom_Å": 0.1, "the_cell's_moment_μB": 0, "highest_filled_orbital": {"eV": 0.14, "percent_on_the_guest": 33}, "lowest_empty_orbital": {"eV": 6.35, "percent_on_the_guest": 14}}}}}, "structure": {"host": {"relaxed_in": "r²SCAN", "relaxed_by": "our DFT code", "cell": {"a": 4.412, "c": 2.87}, "sites": [["Ge", "2a", 0, 0, 0], ["O", "4f", 0.3061, 0.3061, 0]], "starting_structure": "a measured one from the Crystallography Open Database"}, "defect_in_r²SCAN": {"supercell_vectors_Å": [[0.0, 8.823, -5.74], [8.823, 0.0, -5.74], [-8.823, 0.0, -5.74]], "the_16_nearest_atoms_from_the_guest_by_charge_Å": {"+2": [["O", -1.37, -1.37, 0.0], ["O", 1.37, 1.37, 0.0], ["O", -0.87, 0.88, 1.52], ["O", 0.88, -0.88, 1.52], ["O", 0.87, -0.87, -1.52], ["O", -0.87, 0.88, -1.52], ["Ge", 0.0, 0.0, 2.93], ["Ge", 0.0, 0.0, -2.94], ["O", 1.34, -3.04, 0.0], ["O", -3.04, 1.34, 0.0], ["O", 3.04, -1.33, 0.0], ["O", -1.33, 3.04, 0.0], ["O", -1.35, -1.35, 2.88], ["O", 1.35, 1.35, 2.88], ["O", -1.35, -1.35, -2.88], ["O", 1.35, 1.35, -2.88]], "+1": [["O", 1.37, 1.37, 0.0], ["O", -1.37, -1.37, 0.0], ["O", -0.88, 0.88, 1.52], ["O", 0.87, -0.88, -1.52], ["O", 0.88, -0.88, 1.52], ["O", -0.88, 0.88, -1.52], ["Ge", 0.0, 0.0, 2.93], ["Ge", 0.0, 0.0, -2.93], ["O", -3.04, 1.33, 0.0], ["O", 3.04, -1.34, 0.0], ["O", -1.34, 3.04, 0.0], ["O", 1.34, -3.04, 0.0], ["O", 1.35, 1.35, 2.88], ["O", -1.35, -1.35, 2.88], ["O", 1.35, 1.35, -2.88], ["O", -1.35, -1.35, -2.88]], "0": [["O", -1.39, -1.39, -0.01], ["O", 1.4, 1.39, -0.01], ["O", 0.88, -0.88, 1.53], ["O", -0.88, 0.88, 1.53], ["O", 0.88, -0.88, -1.54], ["O", -0.88, 0.88, -1.54], ["Ge", 0.0, 0.0, 2.91], ["Ge", 0.0, 0.0, -2.93], ["O", -3.05, 1.34, -0.01], ["O", 3.05, -1.34, -0.01], ["O", 1.34, -3.05, -0.01], ["O", -1.34, 3.05, -0.01], ["Ge", 2.22, -2.21, 1.44], ["Ge", -2.21, 2.22, 1.44], ["Ge", -2.21, 2.21, -1.45], ["Ge", 2.21, -2.21, -1.45]]}}}, "notes": {"on all the methods": ["Charges from +2 to −2 were calculated, in a supercell of 96 atoms whose images lie 10.5 Å apart. There, at one mean-value k-point, away from Γ, VASP relaxed 31 defect structures with PBEsol, and then, with r²SCAN, the best at each charge that the defect held. A relaxation stops, often at its first step in the second functional, once it is predicted to gain under 4 meV more in the first or 8 meV in the second (16 after its first step), and that gain is counted. One that runs out of steps may have up to 50 meV left. The size correction (after Kumagai and Oba) uses a static permittivity of 10.5 to 14.3 by axis. Of the structures in PBEsol, 12 began from random distortions, at charges of +2, +1 and 0. Where PBEsol left other forms near the best there, the lowest few were relaxed in r²SCAN too. That stage found no clearly lower state that is counted.", "With r²SCAN, VASP also ran the states that are stable or nearly so in a larger supercell, of 234 atoms whose images lie 13.5 Å apart, but at a charge of +2, a carrier that was held in the first cell didn't stay localised there by our test, which can be too strict. So they all keep the first cell's energies, of which that state's is less sure than usual.", "An electron that might trap itself beside it wasn't sought.", "Only the nearest neighbours are listed, so longer bonds may be left out.", "Every value leaves out spin–orbit coupling, which in r²SCAN hardly changes the host's gap. It is strong in the 5d shell of Pt, so any level or spin that involves that shell is less sure.", "The host was relaxed with its symmetry kept. On a coarser k-mesh that both codes took, VASP's gap with the supercell's PAW files differs from our DFT code's in HSE06 by −0.042 eV (−1.1%), and in DD-RSH-CAM by −0.134 eV (−2.6%). The conduction-band bottom is set by our DFT code's gap, so depths below it from VASP's cells would change by as much against VASP's own.", "DD-RSH-CAM's share of exact exchange comes from the electronic permittivity in r²SCAN, and wasn't made self-consistent. Fitted to the screening in the random-phase approximation on r²SCAN's bands, its inverse range is 1.53 Å⁻¹.", "The search can still miss a lower structure. In 91 settled defects of a random sample, twelve further random starting structures at each charge that they held lowered the least energy at some Fermi level by over 0.1 eV in 11, in r²SCAN's first supercell. The median of those falls was 0.4 eV (17% of the gap), and the largest 1.9 eV. Counting unstable charges too, 27 of 424 states fell by over 0.1 eV. This record's values include no such further random structures.", "To scale any error here, 0.1 eV is 2.7% of this crystal's gap in HSE06. The tests and other runs of ours that the methods' notes cite mostly used earlier builds of the programs."], "on r²SCAN": ["At a charge of +2, r²SCAN in our DFT code has a state with a net moment of 2.0 μB that lies 0.16 eV lower on the same structure. It has a carrier in a wide orbital, which that functional's narrow gap favours, so it may be false.", "At a charge of +2, HSE06's search found another spin lower, by up to 0.37 eV. That may not have been run or counted in r²SCAN, so its energy there may be too high, and a level wrong or missing.", "Aligned by the mean electrostatic potential, HSE06's valence-band top lies 0.94 eV below r²SCAN's, and its conduction-band bottom 0.34 eV above r²SCAN's, whose gap is 2.48 eV with the supercell's settings. Unless it is said below, a deep level stays put while those edges move, so its depth changes by that edge's shift.", "At a charge of 0, it has 6 O at 1.98 Å, where Ge had 6 O at 1.88 to 1.91 Å. At a charge of +1, with one unpaired electron and 37% of the atoms' spin on one Pt, it has 6 O at 1.93 to 1.96 Å, where Ge had 6 O at 1.88 to 1.91 Å. At a charge of +2, it has 6 O at 1.93 to 1.96 Å, where Ge had 6 O at 1.88 to 1.91 Å.", "At a charge of +1 the defect can capture an electron from the conduction-band bottom, which frees 2.78 eV. The atoms then move, by 0.6 amu^½ Å in mass-weighted distance, and give 0.59 eV to phonons, so the emission peaks at 2.19 eV. Of that relaxation, 0.34 eV is the correction for the cell's size, mostly for the ions' polarisation beyond it. The motion and its forces are only those within the cell. By the forces that set off that motion, the phonons' mean energy is 89 meV, and so the Huang–Rhys factor is 6.6. That makes the band 0.54 eV wide at half its height in the cold, and 0.55 eV at 300 K. The two states' parabolas cross 2.1 eV up, which is the classical barrier to capture without light. Any error in HSE06's gap passes into these energies. Stiff modes rule the phonons' mean energy, so the Huang–Rhys factor is a lower bound. This isn't the light of a transition within Pt's own d or f shells, which wasn't calculated. In our tests of an earlier version of this method in GaN, emission peaks were 0.15 to 0.9 eV too low, or 4 to 26% of its gap.", "Where Pt has a partly filled d or f shell, its levels are less sure, since r²SCAN misplaces such a shell. That near the valence-band top, and at so high a charge, (+2/+1) may not lie in the gap at all, given the error of the correction for the cell's size.", "O₂ is taken as no richer than at 1000 K and 1 bar, and all else is at 0 K. With the Fermi level less than 0.42 eV above the valence-band top its energy is below zero, so it would form until it had pushed the Fermi level back.", "The level (+2/+1) lies inside r²SCAN's own valence band, and would leave the gap if it moved with that edge to HSE06's. HSE06 often makes so wide a gap too narrow, by a few tenths of an eV or, in the widest, by over 2 eV, so levels may lie further from one edge or both than is given, and one just inside the true gap may be missed. The edges' error also passes into the formation energies of charged states, and of those with a shallow or localised carrier.", "The chemical potentials rest on energies at 0 K in r²SCAN, by our DFT code, of the elements, the host and any competing phases, each relaxed within its symmetry and searched for lower magnetic states in small cells. Those phases were picked from lists of known and predicted crystals by earlier calculations and learned potentials' estimates, so one may have been missed. Unmeasured cells that seem to be only the host with a little of the guest weren't counted."], "on HSE06": ["Our DFT code then relaxed the perfect cell and three of the defect's structures in HSE06, on the same lattice. The perfect cell's atoms moved by up to 0.01 Å, which gained 0.04 eV, and the defect's structures were given the same moves beforehand. The valence-band top and the gap of 3.78 eV are HSE06's by our DFT code for the crystal's own cell, whose atoms were relaxed likewise, but on a k-mesh and with its symmetry kept. That widened the gap by 0.02 eV.", "At each structure's end our DFT code searched for a lower electronic state, with the net spin free. The atoms were held in that search, so it can miss a state that is lower only once they have moved. At a charge of +2 the state that counts is that search's, with two unpaired electrons, and lies 0.37 eV below the state with no net spin from which the search began, which is part of its gain on relaxing.", "As the Fermi level rises through the gap, the defect's charge goes from +1 to 0. (+1/0) lies 0.50 eV above the valence-band top and 3.28 eV below the conduction-band bottom. No negative state was found to be stable in the gap.", "Counting from the valence-band top, the study from r²SCAN's energies, in HSE06's gap of 3.76 eV on r²SCAN's structure, has (+2/+1) at 0.28 eV; (+1/0) at 0.98 eV.", "At a charge of 0, it has 6 O at 1.96 Å, where Ge had 6 O at 1.87 to 1.92 Å. At a charge of +1, with one unpaired electron and 43% of the atoms' spin on one Pt, it has 6 O at 1.91 to 1.95 Å, where Ge had 6 O at 1.87 to 1.92 Å.", "The defect's own relaxation in HSE06 gained 0.59 eV at +2, 0.04 eV at +1 and 0.02 eV at 0.", "At a charge of +1 the defect can capture an electron from the conduction-band bottom, which frees 3.28 eV. The atoms then move, by 0.8 amu^½ Å in mass-weighted distance, and give 0.72 eV to phonons, so the emission peaks at 2.56 eV. Of that relaxation, 0.35 eV is the correction for the cell's size, mostly for the ions' polarisation beyond it. The motion and its forces are only those within the cell. By the forces that set off that motion, the phonons' mean energy is 92 meV, and so the Huang–Rhys factor is 7.9. That makes the band 0.61 eV wide at half its height in the cold, and 0.62 eV at 300 K. The two states' parabolas cross 2.3 eV up, which is the classical barrier to capture without light. Any error in HSE06's gap passes into these energies. Stiff modes rule the phonons' mean energy, so the Huang–Rhys factor is a lower bound. This isn't the light of a transition within Pt's own d or f shells, which wasn't calculated. This hybrid's light, as it's calculated here, wasn't checked against measurement.", "Where Pt has a partly filled d or f shell, its levels are less sure, since its starting structures and spins come from semilocal functionals, and a hybrid too can misplace such a shell.", "HSE06 often makes so wide a gap too narrow, by a few tenths of an eV or, in the widest, by over 2 eV, so levels may lie further from one edge or both than is given, and one just inside the true gap may be missed."], "on DD-RSH-CAM": ["Our DFT code then relaxed the perfect cell and three of the defect's structures in DD-RSH-CAM, on the same lattice. The perfect cell's atoms moved by up to 0.01 Å, which gained 0.12 eV, and the defect's structures were given the same moves beforehand. The valence-band top and the gap of 5.19 eV are DD-RSH-CAM's by our DFT code for the crystal's own cell, whose atoms were relaxed likewise, but on a k-mesh and with its symmetry kept. That widened the gap by 0.04 eV. DD-RSH-CAM's share of exact exchange falls from 100% at short range to 25% at long range, which is the inverse of the crystal's electronic permittivity, and is half way between at 0.3 Å.", "At each structure's end our DFT code searched for a lower electronic state, with the net spin free. The atoms were held in that search, so it can miss a state that is lower only once they have moved. At a charge of +2 the state that counts is that search's, with two unpaired electrons, and lies 1.08 eV below the state with no net spin from which the search began, which is part of its gain on relaxing.", "As the Fermi level rises through the gap, the defect's charge goes from +2 to +1, then 0. (+2/+1) lies 0.82 eV above the valence-band top and 4.37 eV below the conduction-band bottom. (+1/0) lies 1.06 eV above the valence-band top and 4.13 eV below the conduction-band bottom. No negative state was found to be stable in the gap.", "Counting from the valence-band top, the study from r²SCAN's energies, in HSE06's gap of 3.8 eV, has (+2/+1) at 0.28 eV; (+1/0) at 0.98 eV. That puts (+2/+1) 3.47 eV and (+1/0) 2.78 eV below HSE06's conduction-band bottom.", "At a charge of 0, it has 6 O at 1.96 Å, where Ge had 6 O at 1.87 to 1.92 Å. At a charge of +1, with one unpaired electron and 47% of the atoms' spin on one Pt, it has 6 O at 1.90 to 1.95 Å, where Ge had 6 O at 1.87 to 1.92 Å. At a charge of +2, with two unpaired electrons and 76% of the atoms' spin on two O, it has 6 O at 1.91 to 1.96 Å, where Ge had 6 O at 1.87 to 1.92 Å.", "The defect's own relaxation in DD-RSH-CAM gained 1.46 eV at +2, 0.08 eV at +1 and 0.03 eV at 0.", "At a charge of +1 the defect can capture an electron from the conduction-band bottom, which frees 4.13 eV. The atoms then move, by 0.9 amu^½ Å in mass-weighted distance, and give 0.83 eV to phonons, so the emission peaks at 3.30 eV. Of that relaxation, 0.35 eV is the correction for the cell's size, mostly for the ions' polarisation beyond it. The motion and its forces are only those within the cell. By the forces that set off that motion, the phonons' mean energy is 93 meV, and so the Huang–Rhys factor is 8.9. That makes the band 0.65 eV wide at half its height in the cold, and 0.67 eV at 300 K. The two states' parabolas cross 3.3 eV up, which is the classical barrier to capture without light. Any error in DD-RSH-CAM's gap passes into these energies. Stiff modes rule the phonons' mean energy, so the Huang–Rhys factor is a lower bound. This isn't the light of a transition within Pt's own d or f shells, which wasn't calculated. This hybrid's light, as it's calculated here, wasn't checked against measurement.", "Where Pt has a partly filled d or f shell, its levels are less sure, since its starting structures and spins come from semilocal functionals, and a hybrid too can misplace such a shell.", "In our tests on oxides of Zn, Cd or main-group metals, DD-RSH-CAM's gap was usually wider than the measured one, in nine of them by 0.7 eV on average. So this gap may be too wide, and levels may lie nearer one edge or both than is given.", "The search can miss holes that are trapped on separate anions, and the hybrid was given a further start for them only where its notes say so, on one choice of atoms. So a state with several holes may lie lower than any here, by some tenths of an eV or more, which would move or add levels on the valence band's side."]}, "run_times": ["HSE06 single point, with a search for lower states, in our DFT code, 2 runs (96 atoms): 218 to 311 s each on 8 vCPUs (AMD EPYC).", "HSE06 relaxation, with a search for lower states, in our DFT code, 4 runs (96 atoms): 208 to 3,295 s each on 8 vCPUs (AMD EPYC, Intel Xeon).", "HSE06 band edges of the host in our DFT code (6 atoms): 5 s on 16 vCPUs (AMD EPYC).", "HSE06 relaxation of the host's own cell in our DFT code (6 atoms): 18 s on 8 vCPUs (AMD EPYC).", "HSE06 band edges of the host in our DFT code (6 atoms): 11 s on 8 vCPUs (AMD EPYC).", "DD-RSH-CAM single point, with a search for lower states, in our DFT code, 2 runs (96 atoms): 308 to 430 s each on 8 vCPUs (AMD EPYC).", "DD-RSH-CAM relaxation, with a search for lower states, in our DFT code, 4 runs (96 atoms): 293 to 5,720 s each on 8 vCPUs (AMD EPYC, Intel Xeon).", "DD-RSH-CAM band edges of the host in our DFT code (6 atoms): 8 s on 16 vCPUs (AMD EPYC).", "DD-RSH-CAM relaxation of the host's own cell in our DFT code (6 atoms): 23 s on 8 vCPUs (AMD EPYC).", "DD-RSH-CAM band edges of the host in our DFT code (6 atoms): 26 s on 8 vCPUs (AMD EPYC).", "HSE06 single point of a reference in our DFT code, 2 runs (1 to 2 atoms): 17 to 20 s each on 8 vCPUs (AMD EPYC).", "r²SCAN single point, with a search for lower states, in our DFT code, 4 runs (96 atoms): 54 to 195 s each on 8 vCPUs (AMD EPYC, Intel Xeon).", "r²SCAN single point of a reference in our DFT code, 2 runs (1 to 2 atoms): 3 to 4 s each on 8 vCPUs (AMD EPYC).", "G₀W₀ of the host in our DFT code (6 atoms): 12 s on 16 vCPUs (Intel Xeon).", "G₀W₀ of a doped supercell in our DFT code (96 atoms): 81 s on 16 vCPUs (AMD EPYC)."]}